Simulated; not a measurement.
{"material": "amorphous SiO₂ on monolayer WS₂", "family": "amorphous insulators on monolayer channels", "design": {"channel": "WS2", "host": "Si", "guest": "Si", "share": 0.1, "nitrogen": 0}, "what": "one periodic stack of amorphous SiO₂ and monolayer WS₂, with two interfaces", "formula": "W12H8O88S24Si42", "method": "A stack is periodic, with one perfect trigonal prismatic sheet of 12 formula units between the two faces of a film of the insulator. The film was melted and quenched alone by the learned potential PET-MAD, with every mass set to 25 u, and four hydrogens on each face, which extra anions balance (two H₂O in an oxide). Restraints kept it within 21 Å, the anions apart, and each hydrogen on an anion near its face. That potential, with D3's dispersion, laid the sheet on the film and set the stack's height. Then r²SCAN+rVV10 relaxed its atoms for up to about eight steps at Γ, and r²SCAN at one other k-point lined up the sheet and the film's middle by the potentials at their atoms. The insulator's edges are medians over 6 cells of the glass alone, which PET-MAD quenched and r²SCAN relaxed. They are from PBE0 with 1/ε∞ of exact exchange, in one snapshot of PET-MAD's zero-point and 300 K vibrations. The sheet is cut from the 2H crystal, as r²SCAN+rVV10 relaxes that. Its edges are the free sheet's in HSE06, each moved as spin–orbit coupling moves r²SCAN's. The code is our DFT code, but for the crystal, the spin–orbit shifts and the glass's ε∞, which are VASP's.", "check_against_measurements": {"summary": "This method failed its check, against 20 barriers for holes by photoemission on MoS₂ and WS₂ of one or more layers. A change of insulator was 1.31 eV off (root mean square), where 0.5 was allowed and predicting no change gives 1.28. The values were 1.0 eV off, and the worst, one each of TiO₂ and ZnO, 2.5 eV. Three changes of channel on silica were 0.95 eV off, against 0.57. Six conduction edges by internal photoemission were from 0.4 eV too low to 1.4 eV too high. These figures are from before hydrogen was tethered to the anions in the melt. The channel's gap, which the barrier for electrons subtracts, is unchecked, as are the density, the permittivity and the bonds.", "properties": {}}, "caveats": ["The barriers rest on the dipoles of the film's faces, which the potential and the assumed amount of hydrogen set, and the standard errors leave that out. The potential feels no long-range field, and nothing keeps a film unpolarised. So a stack's barriers are for the film's middle, between faces whose own can differ by 2 eV. An insulator that is grown on a sheet may meet it quite differently, and its screening of the sheet's gap isn't included.", "A stack has a gap if r²SCAN gives it over 0.3 eV at its one k-point. The others are averaged in, and the mean is unsound if they are the majority.", "By our own rule, a cell is partly crystallised if its cations' strongest Bragg peak is over half a perfect crystal's. Glassy ones have 0.15 to 0.4 of it, and some lie between.", "The hybrid's gaps of these glasses can miss those of real films by about 2 eV either way. Silica's is 9.9 eV against a measured 8.9 (Afanas'ev and Stesmans, 2000).", "The quick quench leaves defects in some films, such as molecules of water, or silicon with under four anions."], "against_photoemission": "In this design's mean, the barrier for holes is 0.62 eV above one group's measured value. In this design's estimate for four sheets, against channels of more than one layer, the insulator's conduction edge over the channel's valence edge is 0.86 eV above one group's measured value, and the barrier for holes is 0.50 eV above one group's measured value.", "this_stack": {"electron_barrier_ev": 3.998, "hole_barrier_ev": 3.742, "r2scan_gap_at_one_k_point_ev": 0.169}, "mean_of_all_stacks": {"electron_barrier_ev": 3.15, "hole_barrier_ev": 4.59, "percent_with_a_gap": 81.25}, "partly_crystallised": false, "strongest_bragg_peak_of_the_cations": 0.207, "closest_pair_across_without_hydrogen": {"atoms": "S–O", "angstrom": 2.91}, "hydrogens_on_no_anion": 0, "quench_ps": 13.8, "structure_from_learned_potential": {"lattice_angstrom": [[10.97, 0.0, 0.0], [-5.485, 9.5, 0.0], [0.0, 0.0, 27.893]], "sites_fractional": [["W", 0.17, 0.6834, 0.0571], ["S", 0.8367, 0.3504, 0.0016], ["S", 0.8366, 0.35, 0.1132], ["W", 0.3371, 0.0167, 0.057], ["S", 0.0028, 0.6829, 0.0014], ["S", 0.0036, 0.684, 0.1131], ["W", 0.1705, 0.1834, 0.0563], ["S", 0.8359, 0.8492, 0.001], ["S", 0.837, 0.8505, 0.1129], ["W", 0.3363, 0.5162, 0.0569], ["S", 0.0022, 0.1832, 0.0008], ["S", 0.0041, 0.1839, 0.1118], ["W", 0.503, 0.8499, 0.0571], ["S", 0.1695, 0.5163, 0.0013], ["S", 0.1699, 0.5167, 0.113], ["W", 0.5031, 0.3498, 0.057], ["S", 0.1699, 0.0156, 0.0007], ["S", 0.1699, 0.0171, 0.112], ["W", 0.6698, 0.683, 0.0574], ["S", 0.3374, 0.3507, 0.0007], ["S", 0.3362, 0.3497, 0.1126], ["W", 0.836, 0.0161, 0.0568], ["S", 0.5035, 0.6833, 0.0013], ["S", 0.5029, 0.6832, 0.1132], ["W", 0.6698, 0.1831, 0.0571], ["S", 0.3365, 0.8503, 0.0015], ["S", 0.3366, 0.85, 0.1131], ["W", 0.8365, 0.5168, 0.0573], ["S", 0.504, 0.1836, 0.001], ["S", 0.5035, 0.1837, 0.113], ["W", 0.003, 0.8497, 0.0569], ["S", 0.6702, 0.5172, 0.0014], ["S", 0.6696, 0.5165, 0.1133], ["W", 0.0032, 0.3505, 0.057], ["S", 0.6694, 0.0164, 0.001], ["S", 0.67, 0.0166, 0.1129], ["O", 0.9345, 0.2181, 0.491], ["Si", 0.6806, 0.256, 0.5599], ["Si", 0.9635, 0.6965, 0.5247], ["O", 0.3796, 0.2908, 0.6868], ["O", 0.1456, 0.2006, 0.3745], ["Si", 0.1898, 0.0413, 0.775], ["Si", 0.2334, 0.119, 0.3844], ["O", 0.3308, 0.2603, 0.593], ["O", 0.0535, 0.1448, 0.2843], ["Si", 0.7917, 0.7561, 0.3801], ["Si", 0.2846, 0.1858, 0.6449], ["Si", 0.687, 0.5669, 0.7138], ["O", 0.6449, 0.7512, 0.5303], ["O", 0.8812, 0.6712, 0.5752], ["Si", 0.7481, 0.5488, 0.6067], ["O", 0.6931, 0.689, 0.3327], ["O", 0.0462, 0.6014, 0.8973], ["Si", 0.7225, 0.5287, 0.4591], ["Si", 0.9071, 0.4602, 0.879], ["Si", 0.9679, 0.4148, 0.7828], ["Si", 0.9025, 0.1985, 0.7136], ["O", 0.2745, 0.8362, 0.6108], ["O", 0.5285, 0.9681, 0.7834], ["O", 0.3899, 0.5219, 0.8626], ["O", 0.7779, 0.0986, 0.6786], ["O", 0.5103, 0.7476, 0.748], ["Si", 0.1269, 0.9909, 0.4797], ["O", 0.1558, 0.5795, 0.6523], ["O", 0.5361, 0.7861, 0.8431], ["O", 0.2304, 0.0447, 0.3334], ["O", 0.5299, 0.021, 0.6437], ["O", 0.3534, 0.9093, 0.3732], ["O", 0.3118, 0.0569, 0.6458], ["O", 0.1128, 0.7061, 0.5338], ["O", 0.9438, 0.7676, 0.3656], ["Si", 0.0138, 0.9941, 0.6876], ["O", 0.8907, 0.4641, 0.821], ["O", 0.4298, 0.9974, 0.2952], ["O", 0.4862, 0.1172, 0.4597], ["O", 0.1643, 0.9926, 0.423], ["O", 0.7375, 0.1016, 0.4276], ["O", 0.1461, 0.2819, 0.8909], ["O", 0.917, 0.1197, 0.8393], ["Si", 0.3842, 0.6648, 0.8614], ["Si", 0.0163, 0.2753, 0.86], ["O", 0.873, 0.5762, 0.484], ["O", 0.8745, 0.0636, 0.2114], ["Si", 0.4455, 0.2735, 0.7365], ["O", 0.5111, 0.1566, 0.5546], ["O", 0.3086, 0.2097, 0.7745], ["O", 0.5915, 0.4162, 0.7451], ["Si", 0.2677, 0.7786, 0.5569], ["O", 0.8536, 0.8816, 0.2735], ["Si", 0.205, 0.7161, 0.8816], ["Si", 0.7638, 0.0276, 0.3824], ["O", 0.9985, 0.8426, 0.4973], ["O", 0.0574, 0.5275, 0.7421], ["Si", 0.2849, 0.3701, 0.5738], ["Si", 0.2779, 0.9292, 0.3245], ["O", 0.2621, 0.0412, 0.5135], ["Si", 0.3639, 0.9467, 0.6527], ["O", 0.7992, 0.6824, 0.748], ["O", 0.4317, 0.7109, 0.6549], ["O", 0.0939, 0.3812, 0.3253], ["Si", 0.9706, 0.4132, 0.3178], ["O", 0.7503, 0.1862, 0.5934], ["Si", 0.4108, 0.9868, 0.7546], ["O", 0.2794, 0.9639, 0.7907], ["O", 0.898, 0.0076, 0.5485], ["O", 0.1255, 0.2798, 0.5545], ["Si", 0.5649, 0.5815, 0.5401], ["O", 0.9618, 0.0972, 0.7388], ["Si", 0.4149, 0.055, 0.512], ["Si", 0.9168, 0.0253, 0.7947], ["O", 0.975, 0.5429, 0.3433], ["O", 0.1228, 0.9796, 0.7232], ["O", 0.7672, 0.444, 0.9043], ["O", 0.889, 0.1591, 0.3518], ["Si", 0.5848, 0.8563, 0.7904], ["O", 0.6609, 0.3849, 0.4274], ["O", 0.2906, 0.5205, 0.7191], ["O", 0.8627, 0.3399, 0.275], ["Si", 0.7251, 0.9132, 0.5491], ["O", 0.8738, 0.873, 0.6696], ["O", 0.6222, 0.9611, 0.3496], ["Si", 0.1377, 0.4905, 0.7006], ["Si", 0.6842, 0.0539, 0.6303], ["O", 0.6787, 0.9976, 0.5118], ["O", 0.1438, 0.7849, 0.3058], ["O", 0.2575, 0.6754, 0.8315], ["O", 0.0804, 0.9885, 0.2198], ["O", 0.6119, 0.5626, 0.5928], ["O", 0.3275, 0.7006, 0.9123], ["Si", 0.5303, 0.2296, 0.4163], ["Si", 0.9674, 0.0208, 0.2447], ["O", 0.395, 0.4835, 0.5358], ["O", 0.0738, 0.3796, 0.8141], ["O", 0.7346, 0.2628, 0.5047], ["O", 0.7263, 0.4053, 0.582], ["O", 0.0511, 0.0043, 0.8079], ["O", 0.9285, 0.3268, 0.8931], ["O", 0.5593, 0.5879, 0.6929], ["O", 0.0368, 0.3241, 0.6879], ["Si", 0.5086, 0.0129, 0.348], ["Si", 0.762, 0.7131, 0.2793], ["Si", 0.4518, 0.6403, 0.7039], ["O", 0.8553, 0.2652, 0.7568], ["Si", 0.7683, 0.1452, 0.4839], ["Si", 0.9835, 0.6924, 0.324], ["O", 0.8098, 0.9102, 0.3918], ["O", 0.7317, 0.6528, 0.4245], ["O", 0.6506, 0.6313, 0.2373], ["O", 0.4842, 0.1477, 0.7358], ["Si", 0.0123, 0.1539, 0.5223], ["O", 0.3834, 0.8959, 0.5212], ["O", 0.391, 0.2368, 0.4002], ["O", 0.3058, 0.6568, 0.5672], ["O", 0.6125, 0.5071, 0.4999], ["O", 0.5781, 0.1713, 0.3696], ["O", 0.0901, 0.1139, 0.4818], ["O", 0.8694, 0.647, 0.2812], ["O", 0.116, 0.1259, 0.6533], ["O", 0.6767, 0.921, 0.6029], ["O", 0.2214, 0.8701, 0.8836], ["O", 0.7559, 0.5395, 0.6639], ["O", 0.2843, 0.4556, 0.6205], ["O", 0.7527, 0.9157, 0.7886], ["Si", 0.049, 0.2113, 0.3342], ["O", 0.3407, 0.8869, 0.7077], ["Si", 0.296, 0.6081, 0.6224], ["H", 0.9169, 0.119, 0.1828], ["H", 0.6199, 0.6815, 0.2169], ["H", 0.1041, 0.0035, 0.186], ["H", 0.8023, 0.3788, 0.2676], ["H", 0.3072, 0.4361, 0.8733], ["H", 0.7116, 0.4691, 0.8842], ["H", 0.2554, 0.9197, 0.8532], ["H", 0.1574, 0.2006, 0.888]]}, "structure_after_r2scan": {"lattice_angstrom": [[10.97, 0.0, 0.0], [-5.485, 9.5, 0.0], [0.0, 0.0, 27.893]], "sites_fractional": [["W", 0.1826, 0.73, 0.0572], ["S", 0.8501, 0.3966, 0.0017], ["S", 0.8483, 0.3967, 0.114], ["W", 0.35, 0.0634, 0.0571], ["S", 0.0158, 0.73, 0.0009], ["S", 0.0159, 0.7303, 0.1135], ["W", 0.1831, 0.2306, 0.057], ["S", 0.8488, 0.8965, 0.0007], ["S", 0.8487, 0.8953, 0.1133], ["W", 0.349, 0.563, 0.0573], ["S", 0.0152, 0.2303, 0.0014], ["S", 0.0162, 0.2298, 0.1131], ["W", 0.5156, 0.8965, 0.0571], ["S", 0.1809, 0.5612, 0.0017], ["S", 0.1831, 0.5641, 0.1139], ["W", 0.516, 0.3966, 0.057], ["S", 0.1828, 0.0636, 0.0008], ["S", 0.183, 0.0635, 0.1127], ["W", 0.6824, 0.7295, 0.0571], ["S", 0.3493, 0.3969, 0.0007], ["S", 0.3496, 0.3966, 0.1134], ["W", 0.8484, 0.0624, 0.0573], ["S", 0.5156, 0.7295, 0.0009], ["S", 0.5161, 0.73, 0.1135], ["W", 0.6825, 0.2298, 0.0573], ["S", 0.3492, 0.897, 0.0009], ["S", 0.3493, 0.8967, 0.1135], ["W", 0.8492, 0.5634, 0.0573], ["S", 0.5164, 0.23, 0.0007], ["S", 0.5159, 0.2301, 0.1134], ["W", 0.0154, 0.8962, 0.057], ["S", 0.6827, 0.5632, 0.0007], ["S", 0.6823, 0.563, 0.1134], ["W", 0.0155, 0.3969, 0.058], ["S", 0.6824, 0.0632, 0.0008], ["S", 0.682, 0.0628, 0.1135], ["O", 0.9355, 0.2073, 0.4928], ["Si", 0.677, 0.2414, 0.5609], ["Si", 0.9622, 0.6777, 0.5252], ["O", 0.3904, 0.2794, 0.6828], ["O", 0.146, 0.1907, 0.3765], ["Si", 0.1777, 0.0235, 0.771], ["Si", 0.2317, 0.107, 0.3861], ["O", 0.3329, 0.2444, 0.5902], ["O", 0.0709, 0.1605, 0.284], ["Si", 0.7898, 0.744, 0.3807], ["Si", 0.287, 0.1738, 0.6429], ["Si", 0.6883, 0.5559, 0.7177], ["O", 0.645, 0.7392, 0.5293], ["O", 0.8782, 0.6511, 0.5752], ["Si", 0.7443, 0.5345, 0.6086], ["O", 0.6948, 0.692, 0.3319], ["O", 0.0318, 0.586, 0.9002], ["Si", 0.7233, 0.5111, 0.4591], ["Si", 0.8979, 0.4453, 0.8782], ["Si", 0.9635, 0.4019, 0.7819], ["Si", 0.8906, 0.1813, 0.714], ["O", 0.2657, 0.8157, 0.6109], ["O", 0.517, 0.9489, 0.7832], ["O", 0.3767, 0.5185, 0.8752], ["O", 0.7637, 0.081, 0.6796], ["O", 0.4907, 0.7196, 0.7526], ["Si", 0.1229, 0.9733, 0.4801], ["O", 0.1533, 0.5573, 0.6509], ["O", 0.5237, 0.775, 0.8461], ["O", 0.2334, 0.0388, 0.3342], ["O", 0.5206, 0.005, 0.6418], ["O", 0.3467, 0.894, 0.3731], ["O", 0.3009, 0.0366, 0.6441], ["O", 0.111, 0.6852, 0.5336], ["O", 0.9445, 0.7662, 0.3638], ["Si", 0.011, 0.9809, 0.6814], ["O", 0.892, 0.4566, 0.8202], ["O", 0.431, 0.9862, 0.2961], ["O", 0.4859, 0.0945, 0.4599], ["O", 0.1576, 0.9767, 0.4231], ["O", 0.7455, 0.0985, 0.4275], ["O", 0.1357, 0.2642, 0.8902], ["O", 0.9073, 0.1015, 0.8384], ["Si", 0.3719, 0.6603, 0.8666], ["Si", 0.0068, 0.2577, 0.8586], ["O", 0.8741, 0.5593, 0.4837], ["O", 0.8919, 0.0738, 0.2109], ["Si", 0.4428, 0.2581, 0.7348], ["O", 0.5082, 0.1391, 0.5542], ["O", 0.2976, 0.1916, 0.7691], ["O", 0.5862, 0.3991, 0.7464], ["Si", 0.265, 0.7585, 0.5576], ["O", 0.8649, 0.8975, 0.2766], ["Si", 0.1862, 0.7062, 0.8821], ["Si", 0.7604, 0.009, 0.3848], ["O", 0.9966, 0.8246, 0.4984], ["O", 0.0554, 0.5121, 0.7408], ["Si", 0.2882, 0.3566, 0.5728], ["Si", 0.2779, 0.9217, 0.324], ["O", 0.2607, 0.0233, 0.5125], ["Si", 0.3554, 0.9286, 0.6521], ["O", 0.799, 0.6671, 0.7515], ["O", 0.4287, 0.6943, 0.6576], ["O", 0.08, 0.3694, 0.3342], ["Si", 0.9748, 0.4157, 0.3157], ["O", 0.7465, 0.1705, 0.5937], ["Si", 0.4019, 0.9696, 0.7537], ["O", 0.2681, 0.9477, 0.7879], ["O", 0.8954, 0.9955, 0.5497], ["O", 0.1274, 0.2681, 0.5546], ["Si", 0.5661, 0.5699, 0.5398], ["O", 0.9479, 0.0806, 0.7389], ["Si", 0.4126, 0.0351, 0.5122], ["Si", 0.9052, 0.0057, 0.7935], ["O", 0.9686, 0.5428, 0.338], ["O", 0.1087, 0.9583, 0.7197], ["O", 0.7524, 0.4219, 0.9011], ["O", 0.8837, 0.1212, 0.3499], ["Si", 0.5721, 0.8368, 0.7922], ["O", 0.6592, 0.3645, 0.4292], ["O", 0.2828, 0.4939, 0.7179], ["O", 0.884, 0.3368, 0.2703], ["Si", 0.7228, 0.9004, 0.5491], ["O", 0.8729, 0.8741, 0.6585], ["O", 0.6155, 0.941, 0.3534], ["Si", 0.1312, 0.4686, 0.6996], ["Si", 0.6758, 0.0371, 0.6303], ["O", 0.6788, 0.985, 0.5106], ["O", 0.1432, 0.7831, 0.3026], ["O", 0.2415, 0.6572, 0.8345], ["O", 0.0861, 0.9856, 0.2224], ["O", 0.6108, 0.5516, 0.5929], ["O", 0.3177, 0.7127, 0.9144], ["Si", 0.528, 0.2107, 0.4179], ["Si", 0.9812, 0.0316, 0.2463], ["O", 0.3964, 0.4702, 0.5343], ["O", 0.0666, 0.3616, 0.8126], ["O", 0.7344, 0.2514, 0.5058], ["O", 0.7166, 0.3879, 0.5839], ["O", 0.0422, 0.9876, 0.8052], ["O", 0.9215, 0.3125, 0.8916], ["O", 0.5584, 0.5749, 0.6958], ["O", 0.0242, 0.3039, 0.6867], ["Si", 0.5048, 0.9957, 0.3495], ["Si", 0.7658, 0.7283, 0.2787], ["Si", 0.4454, 0.6193, 0.7066], ["O", 0.8464, 0.2534, 0.7564], ["Si", 0.7698, 0.1355, 0.4845], ["Si", 0.9819, 0.6948, 0.3203], ["O", 0.7987, 0.8887, 0.3993], ["O", 0.7316, 0.6276, 0.4212], ["O", 0.6487, 0.6588, 0.2376], ["O", 0.4786, 0.1301, 0.7347], ["Si", 0.0113, 0.1407, 0.5237], ["O", 0.3805, 0.8762, 0.5218], ["O", 0.3888, 0.2203, 0.4037], ["O", 0.3091, 0.6417, 0.5684], ["O", 0.6162, 0.497, 0.4999], ["O", 0.5735, 0.1543, 0.3705], ["O", 0.0863, 0.0965, 0.4833], ["O", 0.8701, 0.6588, 0.2774], ["O", 0.1218, 0.1233, 0.6526], ["O", 0.6661, 0.9046, 0.6018], ["O", 0.1884, 0.8535, 0.8794], ["O", 0.7522, 0.527, 0.6655], ["O", 0.292, 0.4411, 0.6202], ["O", 0.7396, 0.8966, 0.7891], ["Si", 0.048, 0.2022, 0.3367], ["O", 0.3333, 0.8689, 0.7068], ["Si", 0.298, 0.5907, 0.6236], ["H", 0.9382, 0.141, 0.1853], ["H", 0.648, 0.7137, 0.2109], ["H", 0.1307, 0.0218, 0.1917], ["H", 0.8191, 0.3604, 0.2553], ["H", 0.2922, 0.4303, 0.8829], ["H", 0.6971, 0.4452, 0.8801], ["H", 0.2304, 0.904, 0.8497], ["H", 0.1553, 0.1893, 0.884]]}, "definitions": "The barrier for holes is the channel's valence edge less the insulator's, and that for electrons is the insulator's conduction edge less the channel's. By our own rule, the glass's valence edge passes over one filled level for every 20 anions, which in oxides usually puts it 0.2 to 0.7 eV under the highest, and with nitrogen can put it further. Its conduction edge passes over up to as many empty levels that are spread over fewer than ten atoms.", "run_times": ["r²SCAN and HSE06 on the channel in our DFT code, 2 runs (3 to 12 atoms): 22 to 28 s each on 16 vCPUs (AMD EPYC, Intel Xeon).", "melt, quench and vibrations of the glass with PET-MAD, 6 runs (117 atoms): 2,438 to 2,602 s each on 4 vCPUs (AMD EPYC).", "r²SCAN relaxation of the glass in our DFT code, 6 runs (117 atoms): 114 to 294 s each on 16 vCPUs (AMD EPYC, Intel Xeon).", "levels of the glass in our DFT code, once with HSE06 and twice with dielectric-dependent PBE0, 6 runs (117 atoms): 205 to 374 s each on 16 vCPUs (AMD EPYC, Intel Xeon).", "melt and quench of the film with PET-MAD, 16 runs (138 atoms): 1,742 to 2,291 s each on 4 vCPUs (AMD EPYC).", "relaxation of the sheet on the film with PET-MAD and D3, 16 runs (174 atoms): 296 to 808 s each on 4 vCPUs (AMD EPYC, Intel Xeon).", "r²SCAN+rVV10 relaxation of the stack in our DFT code, 16 runs (174 atoms): 62 to 359 s each on 16 vCPUs (AMD EPYC, Intel Xeon)."]}